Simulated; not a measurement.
{"formula": "Cd2ZnS3", "space_group": "Imm2", "property": "Seebeck coefficient against doping and temperature", "of": {"carriers": "electrons"}, "method": {"name": "Boltzmann equation at a constant relaxation time, on r²SCAN's bands with spin–orbit coupling", "program": "The DFT code and BoltzTraP2 26.3.1"}, "notes": ["BoltzTraP2 interpolated the bands from 269 k-points that symmetry leaves distinct, and misses further points near the edges by about 1 meV.", "Each mass is that of one parabolic band with as many electrons and the same conductivity or Seebeck coefficient.", "The values without an axis are for grains of all orientations side by side.", "While one sign of carrier conducts, the coefficient depends on how the relaxation time changes with energy, and not on its length. The second set of values has scattering in proportion to the density of states, which in doped crystals missed measurements by more, nearly always falling short, and sometimes had the wrong sign.", "The highest power factor is sought among the dopings of 10¹⁷ to 10²¹ per cm³ that give the coefficient the carriers' own sign, and leave the Fermi level within 0.5 eV of the gap.", "Doping only moves the Fermi level in the static crystal's bands, which is crude at 10²¹ per cm³. Phonon drag and polarons are left out, and whether the crystal can be so doped or so heated isn't calculated.", "The remaining notes are on the crystal's structure and ground state.", "The gap in r²SCAN is typically 20 to 30% too narrow, by our tests."], "caution": "Some of these results are doubtful; see the notes after them.", "structure": {"cell": {"a": 4.013, "b": 12.119, "c": 5.743}, "sites": [["Cd", "4d", 0, 0.3368, 0], ["Zn", "2a", 0, 0, 0.0013], ["S", "2b", 0, 0.5, 0.7219], ["S", "4d", 0, 0.1578, 0.7689]], "relaxed_in": "r²SCAN", "starting_structure": "a calculated one from the Alexandria database"}, "values": {"net_doping_per_cm3": [1e+18, 1e+19, 1e+20, 1e+21], "seebeck_coefficient_microvolt_per_K": {"300 K": [-268, -103, -28, null], "600 K": [-359, -175, -55, null], "900 K": [-415, -225, -82, null]}, "seebeck_coefficient_with_scattering_by_density_of_states_microvolt_per_K": {"300 K": [-218, -67, -10, null], "600 K": [-304, -125, -21, null], "900 K": [-356, -168, -35, null]}, "seebeck_coefficient_by_axis_microvolt_per_K": {"a": {"300 K": [-268, -103, -28, null], "600 K": [-358, -174, -55, null], "900 K": [-414, -224, -81, null]}, "b": {"300 K": [-268, -103, -28, null], "600 K": [-359, -175, -55, null], "900 K": [-415, -225, -82, null]}, "c": {"300 K": [-268, -103, -28, null], "600 K": [-359, -175, -56, null], "900 K": [-415, -225, -82, null]}}, "conductivity_over_relaxation_time_1e18_per_ohm_m_s": {"300 K": [0.16, 1.5, 11, null], "600 K": [0.15, 1.4, 11, null], "900 K": [0.14, 1.3, 11, null]}, "conductivity_over_relaxation_time_by_axis_1e18_per_ohm_m_s": {"a": {"300 K": [0.16, 1.5, 11, null], "600 K": [0.15, 1.4, 11, null], "900 K": [0.14, 1.3, 11, null]}, "b": {"300 K": [0.16, 1.5, 12, null], "600 K": [0.15, 1.4, 11, null], "900 K": [0.14, 1.4, 11, null]}, "c": {"300 K": [0.16, 1.5, 11, null], "600 K": [0.15, 1.4, 11, null], "900 K": [0.14, 1.3, 11, null]}}, "fermi_level_above_the_conduction_band_bottom_eV": {"300 K": [-0.01, 0.09, 0.38, null], "600 K": [-0.08, 0.06, 0.37, null], "900 K": [-0.18, 0.02, 0.36, null]}, "conductivity_mass_in_electron_masses": {"300 K": [0.18, 0.19, 0.25, null], "600 K": [0.19, 0.2, 0.25, null], "900 K": [0.21, 0.21, 0.26, null]}, "seebeck_mass_in_electron_masses": {"300 K": [0.17, 0.17, 0.2, null], "600 K": [0.17, 0.18, 0.2, null], "900 K": [0.18, 0.18, 0.2, null]}, "highest_power_factor_over_relaxation_time_1e10_W_per_m_K2_s": {"300 K": 1.6, "600 K": 4.5, "900 K": 8.1}, "doping_at_that_power_factor_per_cm3": {"300 K": 6e+18, "600 K": 2e+19, "900 K": 4e+19}, "seebeck_coefficient_at_that_power_factor_microvolt_per_K": {"300 K": -133, "600 K": -136, "900 K": -135}, "gap_of_these_bands_eV": 1.76}, "ground_state": {"method": "r²SCAN", "program": "dft", "energy_above_hull_meV_per_atom": 12, "magnetic_order": "none"}, "notes_on_the_results": {"notes": ["The bands have a gap of 1.76 eV, against a gap of 1.77 eV without spin–orbit coupling.", "Within 0.3 eV of their bottom, the conduction bands have minima at Γ (one valley).", "A null Seebeck coefficient at one doping is where the Fermi level would lie over 0.5 eV beyond the gap, which wasn't calculated."], "on_the_method": {"known_error": "In our only tests with gaps over 1 eV in r²SCAN, on three oxides and TiCoSb, whose gaps reach 2.2 eV, it fell short of all 14 measured coefficients, typically by a third."}}, "run_times": {"this_property": ["r²SCAN+SOC single point with band energies (6 atoms, 64 k-points, bands at 50 k-points): 7 s on 16 vCPUs (AMD EPYC).", "r²SCAN+SOC single point with band energies, 3 runs (6 atoms, 64 k-points): from 22 s (bands at 12 k-points) to 59 s (bands at 116 k-points) on 4 vCPUs, summing to 1.9 min.", "BoltzTraP2, band interpolation and Boltzmann transport (6 atoms, 10 bands, 269 irreducible k-points): 13 s on 4 vCPUs (AMD EPYC).", "BoltzTraP2, band interpolation and search for valleys (6 atoms, 10 bands, 269 irreducible k-points): 12 s on 4 vCPUs (Intel Xeon).", "Together these used 11 vCPU-minutes."]}}